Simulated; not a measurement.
{"formula": "Rb2CeCoO4", "space_group": "I-4", "property": "altermagnetism and spin splitting", "method": {"name": "r²SCAN+U (U = 1 eV on Ce and 2.3 eV on Co)", "program": "dft", "known_error": "Its classing of a given order agreed with a second analysis for all 137 antiferromagnets in our tests, so it is as sure as the calculated order and structure."}, "notes": ["In the calculated order, spins are opposed in all of the Co–Co pairs at 5.91 Å and in none at 6.21 Å. The real crystal's pattern can be another.", "The remaining notes are on the crystal's structure and ground state.", "In our tests on oxides, the gap in r²SCAN with a U missed measured ones by 0.5 eV on average, and was about as often too wide as too narrow.", "r²SCAN+U can choose the wrong magnetic order, or give one to a crystal that really has none."], "structure": {"cell": {"a": 6.207, "c": 7.906}, "sites": [["Rb", "2a", 0, 0, 0], ["Rb", "2c", 0, 0.5, 0.25], ["Ce", "2b", 0, 0, 0.5], ["Co", "2d", 0, 0.5, 0.75], ["O", "8g", 0.1446, 0.256, 0.6359]], "relaxed_in": "r²SCAN+U (U = 1 eV on Ce and 2.3 eV on Co)", "starting_structure": "a calculated one from the Alexandria database"}, "values": {"is_altermagnet": false, "largest_spin_moment_within_a_sphere_μB": 2.48}, "ground_state": {"method": "r²SCAN+U", "program": "dft", "energy_above_hull_meV_per_atom": 99, "magnetic_order": "antiferromagnetic"}, "notes_on_the_results": {"notes": ["It isn't an altermagnet, since a translation takes one spin's atoms to the other's, which makes the two spins' bands the same at every k-point. None of the orders that were searched is one."]}}